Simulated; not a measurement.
{"formula": "FeCu5Au6", "space_group": "Immm", "property": "relaxed structure and formation energy", "method": {"name": "r²SCAN", "program": "our DFT code", "known_error": "On magnetic metals in our tests, it missed measured formation enthalpies by 0.08 eV per atom and volumes by 2% on average. Its competing phases and elements may have used any of our builds. Put on one zero, their energies agreed within 0.13 meV per atom in nine of ten, but about one magnetic run in fifty ended in another state."}, "notes": ["A learned potential took the relaxation's first steps, and DFT finished it. No distortion of lower symmetry was looked for, except any that an order of spins or orbitals brings, so the crystal may be unstable against one.", "The values with spin–orbit coupling rest on a further run, with no atom moved and the spins started along c. All the others leave it out. In our tests on six compounds, our DFT code and VASP differed by 0.01 eV per atom on average in the coupling's effect on the formation energy.", "The hull is built from a list of measured and predicted phases of these elements, in the same method. Most of those were relaxed by a learned potential and then loosely by DFT, which in a few left the potential's cell as it was.", "In our tests the cohesive energies of 22 transition metals missed by 0.4 eV per atom on average, and a compound carries its elements' errors in proportion.", "The states at the Fermi level are averaged over about 0.1 eV.", "A label such as Cu1 counts that element's sites, in the structure's order.", "The formation energy is relative to ferromagnetic bcc Fe, fcc Cu and fcc Au.", "Our list of phases has no other structure of this formula, so none was compared.", "r²SCAN puts the magnetic metals Cr, Fe and Co too low in energy beside many of their compounds, so one that has been made can seem unstable, most of all where that element is among its competing phases. In our tests, the formation energies of CoSb, Co₂P, Zr₂Co, HfCo₂, FeGe, FeSi and Cr₃Si lay about 0.1 to 0.2 eV per atom above measured ones, but those of Pt's alloys with Cr or Fe (CrPt₃, FePt, FePt₃ and Fe₃Pt) lay about as far below.", "r²SCAN can give a metal moments that are too large, or that the real one lacks, and can choose the wrong order."], "caution": "Some of these results are doubtful; see the notes after them.", "structure": {"cell": {"a": 4.454, "b": 5.901, "c": 13.381}, "sites": [["Fe", "2a", 0, 0, 0], ["Cu", "2d", 0.5, 0, 0.5], ["Cu", "4i", 0, 0, 0.3331], ["Cu", "4j", 0.5, 0, 0.1651], ["Au", "4h", 0, 0.2485, 0.5], ["Au", "8l", 0, 0.2509, 0.1676]], "relaxed_in": "r²SCAN", "before_relaxation": {"source": "a calculated one from the Alexandria database", "space_group": "Immm", "cell": {"a": 4.261, "b": 6.721, "c": 12.701}, "sites": [["Fe", "2a", 0, 0, 0], ["Cu", "2d", 0.5, 0, 0.5], ["Cu", "4i", 0, 0, 0.3335], ["Cu", "4j", 0.5, 0, 0.1645], ["Au", "4h", 0, 0.2492, 0.5], ["Au", "8l", 0, 0.2503, 0.1672]]}}, "values": {"formation_energy_eV_per_atom": -0.013, "energy_above_hull_meV_per_atom": 35, "cohesive_energy_eV_per_atom": 3.74, "band_gap_eV": 0.0, "states_at_fermi_level_per_eV_per_atom": 0.32, "unenhanced_sommerfeld_coefficient_mJ_per_K2_per_mol_of_atoms": 0.76, "density_g_per_cm3": 14.69, "volume_Å3_per_atom": 14.65, "magnetic_order": "antiferromagnetic", "kind_of_order_is_decided_in_this_method": true, "net_moment_μB_per_formula_unit": 0.0, "formation_energy_with_spin_orbit_eV_per_atom": -0.027, "band_gap_with_spin_orbit_eV": 0.0, "states_at_fermi_level_with_spin_orbit_per_eV_per_atom": 0.33, "dimensions_of_bonding": 3, "is_polar": false, "nearest_neighbours_Å": {"Cu–Au": 2.66, "Fe–Au": 2.68}, "neighbours": {"Fe": "8 Au (4 at 2.68 and 4 at 2.69 Å) and 6 Cu (2 at 2.95 and 4 at 3.14 Å)", "Cu1": "8 Au (4 at 2.67 and 4 at 2.68 Å) and 2 Fe at 2.95 Å", "Cu2": "8 Au (2 at 2.66 and 6 at 2.67 Å) and 2 Cu at 2.95 Å", "Cu3": "8 Au (2 at 2.66, 4 at 2.67 and 2 at 2.68 Å), 2 Cu at 2.95 Å and 2 Fe at 3.14 Å", "Au1": "6 Cu (2 at 2.66 and 4 at 2.67 Å), 2 Fe at 2.68 Å and 6 Au (1 at 2.93, 1 at 2.97 and 4 at 3.16 Å)", "Au2": "7 Cu (1 at 2.66, 4 at 2.67 and 2 at 2.68 Å), 1 Fe at 2.69 Å and 6 Au at 2.94 to 3.16 Å"}, "lowest_mixture_of_other_formulas": [{"formula": "CuAu", "space_group": "P4/mmm", "share_of_atoms": 0.5, "formation_energy_eV_per_atom": -0.055, "structure_is_from": "the Materials Project"}, {"formula": "Cu2Au3", "space_group": "I4/mmm", "share_of_atoms": 0.417, "formation_energy_eV_per_atom": -0.05, "structure_is_from": "Alexandria"}, {"formula": "Fe", "share_of_atoms": 0.083}], "energy_above_that_mixture_meV_per_atom": 35}, "notes_on_the_results": {"notes": ["In its magnetic order, a distortion shifts atoms by up to 0.02 Å, which is averaged out in the structure that is given."]}, "run_times": {"relaxation_and_ground_state": ["The learned potential PET-OMat, first guess at the structure, which DFT may not use (12 atoms): 12 s on 4 vCPUs (AMD EPYC).", "Our DFT code, r²SCAN single point, 10 runs: from 14 s (12 atoms, 192 k-points, light settings) to 59 s (24 atoms, 30 k-points, spin-polarised) on 4 vCPUs, summing to 5.3 min.", "Our DFT code, r²SCAN single point, 17 runs (spin-polarised): from 8 s (12 atoms, 288 k-points, light settings) to 3.1 min (24 atoms, 288 k-points) on 16 vCPUs, summing to 16 min.", "Our DFT code, r²SCAN relaxation, 8 runs (spin-polarised): from 29 s (12 atoms, 243 k-points, 6 steps) to 5.2 min (24 atoms, 288 k-points, 11 steps) on 16 vCPUs, summing to 15 min.", "Our DFT code, r²SCAN single point (24 atoms, 96 k-points, spin-polarised, light settings): 79 s on 16 vCPUs (Intel Xeon).", "Our DFT code, r²SCAN single point with band energies (24 atoms, 288 k-points, bands at 196 k-points, spin-polarised): 83 s on 16 vCPUs (AMD EPYC).", "Our DFT code, r²SCAN single point with density of states (24 atoms, 54 k-points, 432-point k-mesh for the density of states, spin-polarised): 36 s on 16 vCPUs (AMD EPYC).", "Our DFT code, r²SCAN+SOC single point with density of states (24 atoms, 54 k-points, 432-point k-mesh for the density of states): 6.4 min on 16 vCPUs (Intel Xeon).", "Together these used 11 vCPU-hours."]}}